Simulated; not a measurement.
{"material": "amorphous SiO₂/largely crystalline HfO₂ with an oxide layer of 50% Nb and 50% Zr", "family": "dipole layers between amorphous silica and largely crystalline hafnia", "design": {"dopant": "Nb", "codopant": "Zr", "share": 50}, "added_cations_1e14_per_cm2": {"Nb": 3.63, "Zr": 3.63}, "method": "Learned potentials made this structure. NEP89 quenched the two films, and PET-MAD relaxed them, and then, with every mass set to 25 u, melted the middle of the stack at 5000 K, held it at 3200 K for 4.5 ps, cooled it to 1400 K in 9 ps and then to 100 K, and relaxed it. r²SCAN at 500 eV (PAW, Γ point, dipole correction) then relaxed it for up to 12 steps, towards 0.12 eV/Å. Atoms tagged 0 stayed where the potentials put them, and those tagged 2 moved as one body. The undoped stacks' and crystalline oxides' values were calculated beforehand in the DFT code, with the same PAW files. A threshold shift is the vacuum step of a blank, which is the same stack with a layer of HfO₂, less this stack's.", "check_against_measurements": "This method missed its check: for six elements, differences between mean shifts were 0.32 V off, where 0.25 was allowed and predicting no change gives 0.44. That supports a large change's direction, and not its size. The other quantities are unchecked. No measured shift was compared for Nb. No measured shift was compared for Zr.", "limits": "There is no silicon channel, gate metal or fixed charge, and the layer was put at the interface by hand. The potentials have no explicit long-range electrostatics. PET-MAD's energies favour large dipoles more than r²SCAN's do, so it probably exaggerates differences between layers. The slab's free faces can set its gap. The melt's height is fixed by an assumed volume for each oxide, which the added thickness mostly repeats.", "note": "This is one small glass. Its step scatters from glass to glass by 0.6 to 1.2 V, depending on the layer, so only the mean of many is a prediction. A state's shares are as the DFT code divides it among the atoms, and another division would give other shares.", "zero_of_the_shifts": "The blank only adds HfO₂ to HfO₂, which should shift nothing, yet its vacuum step lies 0.26 ± 0.05 V from that of the stack with no layer, for an unknown cause. So the zero of these shifts is unsure by about that much, and those from the blank were mostly more negative than the measured ones. This layer's mean shift is negative from the blank and positive from the stack with no layer, so the calculation doesn't show which way it moves a threshold.", "threshold_shift_of_all_cells_V": {"mean": -0.132, "standard_error": 0.067, "cells": 126, "mean_from_the_stack_with_no_layer": 0.133}, "r2SCAN": {"vacuum_step_hafnia_less_silica_eV": -1.794, "slab_gap_eV": 3.721, "highest_filled_state_shares": {"Si": 0.0, "O": 0.95, "Hf": 0.05, "Nb": 0.0, "Zr": 0.0}, "lowest_empty_state_shares": {"Si": 0.01, "O": 0.34, "Hf": 0.03, "Nb": 0.53, "Zr": 0.1}, "threshold_shift_V": 0.398, "largest_force_left_eV_per_angstrom": 0.114, "dopants": {"Nb": {"effective_coordination_number": 4.45, "oxygen_bond_angstrom": 1.898, "share_of_its_oxygens_on_Si": 0.05, "share_of_its_oxygens_on_Hf": 0.74}, "Zr": {"effective_coordination_number": 5.06, "oxygen_bond_angstrom": 2.061, "share_of_its_oxygens_on_Si": 0.37, "share_of_its_oxygens_on_Hf": 0.42}}, "Si_O_Si_bridges": 44, "oxygens_on_one_Si": 8, "O_O_bonds": 0}, "structure_from_the_learned_potentials": {"cell_angstrom": [10.5, 10.5, 29.0], "elements": "Si O O Si O O O O O O O O O O Si O O O O Si O Si O Si O O O Si O O Si O Si Si O O O O O Si O O Si Si Si Si Si O O O O O O Si Si O O O Si Si Si Si O O O O O O Si Si O O O O Hf O O Hf Hf O O Hf O O O O O Hf Hf O O Hf Hf O O Hf O O O O O Hf O O O Hf Hf Hf O O Hf O O O Hf O O O O O O O O Hf O Hf Hf Hf Hf O O O O O O O O Hf Hf Hf Hf O O O Nb O Nb O O O O O O O O O O O O O Zr Zr O Zr Zr O Nb O Nb O", "tags": "10011111001101001000000010101101100110010001010000011001001111001111100122122122222111111222112121112121222112121222112211221121211122121222111111111111111111111111111111", "positions_angstrom": [[5.682, 4.872, 9.671], [6.033, 1.217, 6.213], [3.886, 8.082, 8.529], [4.213, 4.286, 12.207], [7.013, 5.804, 13.09], [8.916, 6.696, 11.375], [1.127, 1.328, 11.772], [6.41, 3.44, 9.494], [4.447, 2.524, 7.94], [1.002, 2.716, 5.176], [2.843, 3.348, 12.248], [7.89, 1.605, 10.762], [8.086, 0.843, 7.899], [1.595, 7.88, 9.703], [3.244, 1.565, 8.469], [6.092, 9.52, 7.745], [3.03, 8.268, 12.075], [9.304, 9.105, 7.948], [6.905, 5.936, 5.942], [1.547, 9.244, 5.78], [5.449, 5.414, 8.192], [9.769, 4.477, 8.409], [0.288, 3.91, 7.309], [2.596, 6.413, 5.903], [6.69, 8.036, 11.914], [10.462, 9.365, 5.501], [10.138, 0.295, 9.784], [6.982, 0.121, 6.915], [5.306, 3.2, 12.84], [4.401, 4.645, 10.631], [2.14, 1.703, 5.791], [7.976, 4.0, 11.435], [7.336, 6.582, 11.658], [4.805, 9.402, 8.716], [7.857, 9.764, 5.847], [8.95, 3.211, 8.993], [4.289, 5.574, 13.152], [8.753, 5.523, 7.719], [1.642, 5.239, 5.305], [2.656, 1.854, 11.598], [5.622, 3.816, 6.04], [9.032, 7.354, 5.884], [8.516, 5.862, 6.155], [7.984, 1.006, 12.271], [4.952, 2.414, 6.389], [0.099, 0.14, 11.345], [9.152, 8.893, 6.313], [4.192, 6.049, 5.884], [2.104, 0.169, 5.239], [2.278, 7.878, 5.198], [9.487, 4.816, 5.294], [2.919, 1.899, 10.002], [1.018, 6.539, 11.778], [5.515, 5.344, 6.556], [2.284, 7.912, 8.28], [5.255, 9.542, 10.263], [2.138, 6.531, 7.458], [2.01, 1.713, 7.427], [8.83, 10.273, 8.964], [1.653, 7.94, 11.314], [10.2, 5.677, 11.388], [7.831, 3.078, 10.136], [3.814, 0.082, 8.307], [1.738, 9.137, 7.384], [10.383, 5.105, 9.838], [9.328, 0.144, 12.319], [6.584, 6.013, 10.36], [7.842, 9.553, 10.044], [6.625, 9.423, 11.106], [0.465, 4.179, 5.719], [3.65, 2.209, 5.442], [0.767, 9.234, 11.706], [7.346, 10.16, 23.757], [2.098, 3.148, 23.775], [7.106, 8.566, 19.748], [2.098, 10.153, 23.763], [4.541, 6.645, 23.824], [2.63, 8.371, 19.657], [5.97, 3.149, 22.283], [9.785, 3.152, 23.821], [7.345, 3.156, 23.751], [0.725, 10.154, 22.291], [9.787, 6.656, 23.815], [1.824, 1.372, 17.663], [9.23, 5.059, 18.229], [1.398, 8.651, 18.025], [3.309, 2.756, 19.838], [1.285, 1.586, 15.789], [7.887, 5.233, 19.729], [2.098, 6.656, 23.773], [4.541, 3.143, 23.818], [0.727, 3.155, 22.3], [2.575, 4.605, 19.655], [10.013, 1.511, 19.046], [10.11, 4.903, 22.005], [8.438, 1.687, 15.743], [2.134, 8.401, 21.811], [10.04, 2.766, 16.675], [6.122, 10.34, 20.088], [3.836, 4.794, 17.921], [7.382, 8.403, 21.806], [10.151, 8.406, 19.151], [10.109, 8.405, 21.999], [0.929, 7.051, 20.079], [2.137, 4.906, 21.818], [8.64, 8.404, 23.388], [3.39, 1.396, 23.396], [8.03, 1.509, 19.622], [8.741, 3.389, 19.986], [7.384, 4.911, 21.802], [4.765, 1.448, 19.437], [4.541, 10.146, 23.821], [5.027, 2.067, 17.656], [9.787, 10.154, 23.814], [8.637, 1.404, 23.385], [7.381, 1.404, 21.799], [3.46, 6.546, 15.517], [6.152, 6.702, 20.115], [10.109, 1.407, 22.001], [4.854, 1.397, 22.0], [3.088, 0.933, 14.885], [6.683, 0.037, 12.306], [4.859, 4.9, 22.008], [3.39, 8.395, 23.397], [6.181, 2.685, 20.172], [5.066, 6.395, 18.258], [8.637, 4.903, 23.388], [1.585, 1.245, 19.588], [5.971, 10.149, 22.289], [0.912, 3.275, 20.156], [7.766, 10.308, 16.138], [0.812, 9.904, 20.179], [2.134, 1.408, 21.811], [4.858, 8.397, 22.006], [5.739, 5.765, 16.292], [7.347, 6.655, 23.767], [8.62, 9.838, 19.435], [0.728, 6.654, 22.296], [5.976, 6.65, 22.294], [3.393, 4.897, 23.401], [6.068, 3.59, 16.842], [3.534, 6.486, 19.814], [3.31, 10.391, 19.644], [6.469, 4.785, 18.446], [2.271, 7.845, 16.41], [4.356, 3.592, 15.486], [4.557, 2.127, 14.314], [9.992, 4.742, 12.735], [4.796, 8.609, 14.338], [6.506, 8.065, 17.856], [1.189, 6.387, 16.414], [8.121, 2.061, 13.493], [3.758, 7.966, 17.782], [10.124, 0.822, 15.122], [3.675, 0.879, 12.45], [6.02, 1.535, 15.091], [8.66, 7.159, 19.776], [7.625, 3.672, 15.411], [7.64, 2.146, 17.7], [1.685, 3.411, 15.19], [8.213, 4.149, 13.398], [3.323, 9.556, 13.575], [7.328, 7.589, 14.992], [5.394, 6.666, 14.502], [2.551, 4.781, 16.239], [1.955, 9.005, 14.988], [7.791, 8.521, 16.457], [9.407, 8.125, 17.25], [10.159, 3.476, 18.415], [1.393, 4.357, 18.012]]}, "structure_after_r2SCAN": {"cell_angstrom": [10.5, 10.5, 29.0], "elements": "Si O O Si O O O O O O O O O O Si O O O O Si O Si O Si O O O Si O O Si O Si Si O O O O O Si O O Si Si Si Si Si O O O O O O Si Si O O O Si Si Si Si O O O O O O Si Si O O O O Hf O O Hf Hf O O Hf O O O O O Hf Hf O O Hf Hf O O Hf O O O O O Hf O O O Hf Hf Hf O O Hf O O O Hf O O O O O O O O Hf O Hf Hf Hf Hf O O O O O O O O Hf Hf Hf Hf O O O Nb O Nb O O O O O O O O O O O O O Zr Zr O Zr Zr O Nb O Nb O", "tags": "10011111001101001000000010101101100110010001010000011001001111001111100122122122222111111222112121112121222112121222112211221121211122121222111111111111111111111111111111", "positions_angstrom": [[5.659, 4.855, 9.651], [6.033, 1.217, 6.213], [3.886, 8.082, 8.529], [4.141, 4.326, 12.091], [6.963, 5.785, 13.008], [8.914, 6.698, 11.347], [1.122, 1.294, 11.792], [6.381, 3.421, 9.505], [4.447, 2.524, 7.94], [1.002, 2.716, 5.176], [2.773, 3.385, 12.191], [7.866, 1.602, 10.715], [8.086, 0.843, 7.899], [1.532, 7.884, 9.667], [3.244, 1.565, 8.469], [6.092, 9.52, 7.745], [3.028, 8.306, 11.948], [9.304, 9.105, 7.948], [6.905, 5.936, 5.942], [1.547, 9.244, 5.78], [5.449, 5.414, 8.192], [9.769, 4.477, 8.409], [0.288, 3.91, 7.309], [2.596, 6.413, 5.903], [6.672, 8.025, 11.872], [10.462, 9.365, 5.501], [10.136, 0.306, 9.778], [6.982, 0.121, 6.915], [5.255, 3.259, 12.688], [4.314, 4.663, 10.517], [2.14, 1.703, 5.791], [8.027, 4.019, 11.372], [7.33, 6.579, 11.607], [4.805, 9.402, 8.716], [7.857, 9.764, 5.847], [8.934, 3.204, 8.95], [4.201, 5.636, 12.995], [8.753, 5.523, 7.719], [1.642, 5.239, 5.305], [2.612, 1.889, 11.55], [5.622, 3.816, 6.04], [9.032, 7.354, 5.884], [8.516, 5.862, 6.155], [7.959, 1.012, 12.22], [4.952, 2.414, 6.389], [0.076, 0.126, 11.337], [9.152, 8.893, 6.313], [4.192, 6.049, 5.884], [2.104, 0.169, 5.239], [2.278, 7.878, 5.198], [9.487, 4.816, 5.294], [2.844, 1.932, 9.965], [1.018, 6.539, 11.764], [5.515, 5.344, 6.556], [2.284, 7.912, 8.28], [5.25, 9.559, 10.258], [2.138, 6.531, 7.458], [2.01, 1.713, 7.427], [8.83, 10.275, 8.957], [1.623, 7.938, 11.27], [10.199, 5.674, 11.374], [7.825, 3.08, 10.1], [3.814, 0.082, 8.307], [1.738, 9.137, 7.384], [10.387, 5.088, 9.834], [9.301, 0.152, 12.299], [6.57, 5.99, 10.332], [7.851, 9.539, 10.036], [6.623, 9.422, 11.082], [0.465, 4.179, 5.719], [3.65, 2.209, 5.442], [0.719, 9.21, 11.696], [7.248, 10.235, 23.498], [2.0, 3.224, 23.515], [7.012, 8.641, 19.491], [2.0, 10.228, 23.503], [4.443, 6.721, 23.564], [2.535, 8.455, 19.406], [5.872, 3.224, 22.024], [9.687, 3.228, 23.561], [7.247, 3.231, 23.492], [0.627, 10.229, 22.032], [9.689, 6.731, 23.555], [1.763, 1.494, 17.435], [9.116, 5.122, 17.962], [1.303, 8.724, 17.779], [3.215, 2.825, 19.602], [1.18, 1.653, 15.579], [7.787, 5.298, 19.473], [2.0, 6.731, 23.514], [4.443, 3.219, 23.559], [0.629, 3.23, 22.04], [2.489, 4.673, 19.402], [9.931, 1.59, 18.799], [10.012, 4.979, 21.746], [8.337, 1.712, 15.591], [2.036, 8.476, 21.552], [9.952, 2.848, 16.437], [6.029, 10.41, 19.841], [3.74, 4.851, 17.677], [7.284, 8.478, 21.547], [10.055, 8.465, 18.895], [10.011, 8.48, 21.74], [0.831, 7.121, 19.83], [2.039, 4.981, 21.559], [8.542, 8.479, 23.129], [3.292, 1.471, 23.137], [7.953, 1.574, 19.399], [8.668, 3.467, 19.751], [7.286, 4.986, 21.543], [4.669, 1.52, 19.198], [4.443, 10.221, 23.562], [4.911, 2.139, 17.426], [9.689, 10.229, 23.555], [8.539, 1.479, 23.126], [7.283, 1.48, 21.54], [3.374, 6.614, 15.324], [6.048, 6.79, 19.872], [10.011, 1.482, 21.742], [4.756, 1.472, 21.74], [2.985, 1.003, 14.712], [6.674, 0.033, 12.28], [4.761, 4.975, 21.749], [3.292, 8.471, 23.137], [6.086, 2.767, 19.928], [4.951, 6.468, 18.034], [8.539, 4.979, 23.129], [1.495, 1.319, 19.344], [5.873, 10.225, 22.029], [0.82, 3.354, 19.903], [7.624, 10.356, 15.95], [0.722, 9.971, 19.922], [2.036, 1.484, 21.552], [4.76, 8.473, 21.746], [5.653, 5.824, 16.069], [7.249, 6.73, 23.508], [8.531, 9.902, 19.183], [0.63, 6.73, 22.037], [5.878, 6.725, 22.034], [3.295, 4.972, 23.142], [5.945, 3.667, 16.622], [3.436, 6.549, 19.579], [3.211, 10.461, 19.395], [6.354, 4.859, 18.225], [2.157, 7.906, 16.175], [4.25, 3.67, 15.266], [4.48, 2.173, 14.139], [10.008, 4.755, 12.726], [4.712, 8.696, 14.221], [6.405, 8.117, 17.61], [1.071, 6.459, 16.157], [8.084, 2.094, 13.41], [3.653, 8.039, 17.558], [10.019, 0.81, 15.017], [3.704, 0.95, 12.336], [5.948, 1.613, 14.931], [8.556, 7.224, 19.518], [7.542, 3.729, 15.286], [7.538, 2.183, 17.515], [1.572, 3.474, 14.954], [8.208, 4.188, 13.339], [3.257, 9.63, 13.43], [7.248, 7.648, 14.756], [5.312, 6.739, 14.316], [2.438, 4.846, 15.994], [1.836, 9.075, 14.764], [7.696, 8.568, 16.224], [9.319, 8.177, 17.002], [10.067, 3.556, 18.178], [1.293, 4.449, 17.772]]}, "run_times": ["melt and quench of 2 cells with the learned potential PET-MAD, 64 runs (170 atoms): 2,002 to 7,638 s each on 4 vCPUs (AMD EPYC, Intel Xeon).", "r²SCAN relaxation, 128 runs (170 atoms): 120 to 1,322 s each on 16 vCPUs (AMD EPYC, Intel Xeon).", "HSE06 single point, 4 runs (170 atoms): 693 to 792 s each on 16 vCPUs (AMD EPYC)."]}